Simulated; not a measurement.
{"formula": "Ca2Au3ZnAl4", "space_group": "P-4m2", "property": "orbital make-up of the electronic states", "method": {"name": "r²SCAN, with Löwdin's projections of the states", "program": "our DFT code", "known_error": "In our tests on 61 crystals, our DFT code and VASP agreed within 0.05 eV on a centre and 1 point on a share nine times in ten, but another choice of orbitals often changes a share by 10 to 60% of itself, and typically moves a centre by 0.1 eV, or by 0.3 for an early metal's d and 0.7 for a metal's p."}, "notes": ["Our DFT code projects the states on free atoms' orbitals, made orthogonal by Löwdin's method, and our own script averages over energy, so counts and shares are approximate.", "A shell's centre is the mean energy of the middle 80% of its filled states, over all its element's atoms, and its marks are the means around their 10% and 90% points. Its count includes its share of the bonds, so a formally empty shell has one too.", "In our tests against measurement (in arXiv:1505.05245 and arXiv:2007.11150), r²SCAN put the d states of Zn and Cd 1.6 to 3.2 eV too high.", "Energies are from the Fermi level, and states are counted down to −12 eV, or −17 for Zn 3d and Al 3p. A shell may have gaps between its marks, so its centre is a mean and needn't be a level. Weight in a distant band can pull a mark far out, and the centre too.", "Densities of states are of both spins, and are converged to about 5%, except beside narrow peaks and in dips. Those at the Fermi level are averaged over about 0.1 eV, so beside a steep edge they take in its tail.", "The rest of the states lies in shells that aren't named, such as most elements' outer s, or in no orbital, as between the atoms. Most metals' empty p shells aren't projected on, so their neighbours' counts and shares take in part of that weight.", "The empty d shell of Ca is projected on for the shares, and not for the counts.", "The d shell of Ca is wide enough to take in part of the neighbours' states, so its weight at the Fermi level can be too high.", "These states are calculated without spin–orbit coupling, which would split Au 5d."], "structure": {"cell": {"a": 4.303, "c": 10.723}, "sites": [["Ca", "2g", 0, 0.5, 0.2472], ["Au", "1a", 0, 0, 0], ["Au", "2g", 0, 0.5, 0.6334], ["Zn", "1b", 0.5, 0.5, 0], ["Al", "1c", 0.5, 0.5, 0.5], ["Al", "1d", 0, 0, 0.5], ["Al", "2g", 0, 0.5, 0.8678]], "relaxed_in": "r²SCAN", "starting_structure": "a calculated one from the Alexandria database"}, "values": {"filled_shells": {"Au 5d": {"electrons_per_atom": 9.6, "centre_eV": -5.56, "lower_mark_eV": -6.5, "upper_mark_eV": -4.4}, "Zn 3d": {"electrons_per_atom": 10.0, "centre_eV": -7.64, "lower_mark_eV": -7.9, "upper_mark_eV": -7.2}, "Al 3p": {"electrons_per_atom": 2.7, "centre_eV": -3.03, "lower_mark_eV": -7.0, "upper_mark_eV": -0.4}}, "states_at_the_fermi_level_per_eV_per_atom": 0.4, "mean_states_per_eV_per_atom_in_ranges_from_the_fermi_level": {"−1.5 to 0 eV": 0.41, "−0.3 to 0 eV": 0.41, "0 to 0.3 eV": 0.4, "0 to 1.5 eV": 0.33}, "shares_at_the_fermi_level_percent": {"Al 3p": 52, "Ca 3d": 22, "Au 5d": 7, "the rest": 19}, "states_at_the_fermi_level_per_eV_per_atom_of_its_element": {"Ca 3d": 0.44, "Au 5d": 0.09, "Zn 3d": 0.013, "Al 3p": 0.51}}, "ground_state": {"method": "r²SCAN", "program": "our DFT code", "energy_above_hull_meV_per_atom": 20, "magnetic_order": "none"}, "notes_on_the_results": {"notes": ["Within 1.5 eV of the Fermi level the density of states, per eV and atom and averaged over about 0.1 eV, is highest (0.48) at −0.55 eV. Within 1.5 eV of the Fermi level it is lowest (0.26) at +1.00 eV."]}, "run_times": {"this_property": ["Our DFT code, r²SCAN single point with density of states, 2 runs (10 atoms, 256 k-points, 1,350-point k-mesh for the density of states): 23 to 24 s each on 16 vCPUs (AMD EPYC).", "Of these, the runs added for the analysis of the shells (methods run: r²SCAN) used 6.4 vCPU-minutes.", "Of these, the runs added for the analysis of the Fermi level (methods run: r²SCAN) used 6.1 vCPU-minutes.", "A calculation may also rest on runs that weren't added for it."]}}